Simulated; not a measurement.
{"formula": "Sr3CaIr2O9", "space_group": "P2_1/c", "property": "surface energy and work function", "of": {"face": "(1 0 0)", "termination": "half a plane of Ca, with O at 1.02 Å and Sr at 1.16 Å beneath it as cut"}, "method": {"name": "r²SCAN on a slab", "program": "dft", "known_error": "In our r²SCAN tests on four faces of Fe and Ni, work functions were 0.25 to 1.0 eV too low, and Fe's mean surface energy matched measurement; other magnets' are untested."}, "notes": ["The slab was started in the crystal's magnetic order, and no other was tried at the face.", "The surface stress is rough: in our test on one face of a metal, it went from 0.8 to 1.9 N/m with the mesh and the thickness.", "The moments are sizes, for each element's outermost atoms, however deep those lie. Each is within a sphere whose radius is about 0.4 of its atom's shortest bond, so a change in that bond at the face changes the value by that alone.", "The cut leaves half of one plane on each side, and a face that ends in a whole plane can have very different values.", "The cut breaks 14.2 Sr–O (2.56 to 2.88 Å) and 10.6 Ca–O (2.23 to 2.24 Å) bonds per nm², for the two new faces together.", "The slab is bare and stoichiometric. A learned potential (PET-OMat) chose its cut and starting positions, from which r²SCAN relaxed it. A reconstruction may have been missed, and no other thickness was tried.", "The values leave out spin–orbit coupling.", "The remaining notes are on the crystal's structure and ground state.", "Without a U, r²SCAN can turn an insulating oxide or halide with moments into a metal.", "The magnetic orders were compared without spin–orbit coupling, which is strong on Ir, and can change which is lowest.", "r²SCAN can give a metal moments that are too large, or that the real one lacks, and can choose the wrong order."], "caution": "The crystal's structure or ground state is in some doubt; see the notes after the results.", "values": {"surface_energy_J_per_m2": 1.29, "work_function_eV": 1.99, "tensile_surface_stress_averaged_over_directions_N_per_m": 0.8, "outer_atoms_move_out_from_slab_middle_A": {"Ca": -0.17}, "moment_within_spheres_of_topmost_atoms_μB": {"Ir": 0.76}, "their_moment_within_spheres_in_the_crystal_μB": {"Ir": 0.82}}, "structure": {"cell": {"a": 13.998, "b": 5.72, "c": 9.877, "beta": 89.95}, "sites": [["Sr", "4e", 0.0789, 0.034, 0.6686], ["Sr", "4e", 0.2521, 0.5342, 0.496], ["Sr", "4e", 0.4168, 0.0318, 0.3339], ["Ca", "2a", 0, 0, 0], ["Ca", "2b", 0.5, 0, 0], ["Ir", "4e", 0.1717, 0.5013, 0.8315], ["Ir", "4e", 0.3276, 0.0024, 0.665], ["O", "4e", 0.0712, 0.1971, 0.3986], ["O", "4e", 0.0947, 0.7308, 0.3744], ["O", "4e", 0.1147, 0.0125, 0.1559], ["O", "4e", 0.2255, 0.512, 0.0221], ["O", "4e", 0.2497, 0.2158, 0.7852], ["O", "4e", 0.2749, 0.7148, 0.7605], ["O", "4e", 0.3832, 0.2321, 0.0774], ["O", "4e", 0.4056, 0.6983, 0.0548], ["O", "4e", 0.4272, 0.0117, 0.799]], "relaxed_in": "r²SCAN", "starting_structure": "a measured one from the Crystallography Open Database", "slab": {"atoms": 60, "thickness_A": 14.0, "surface_cell": {"a": 5.72, "b": 9.88, "gamma": 90.0}}}, "ground_state": {"method": "r²SCAN", "program": "dft", "energy_above_hull_meV_per_atom": 6, "magnetic_order": "ferromagnetic", "kind_of_order_is_decided_in_this_method": false}, "notes_on_the_results": {"notes": ["Another cut of this face gives 1.39 J/m², as the mean of its two sides.", "Another cut of this face gives 1.33 J/m².", "The remaining notes are on the crystal's structure and ground state.", "The magnetic order is undecided, since the lowest states are too close to rank with confidence.", "By the formula's charges, its Ir has four 5d electrons, and in an octahedron spin–orbit coupling usually leaves such an ion with no moment (J = 0). So the real crystal may well have no moments on Ir, and no order of them. In our tests K₂OsBr₆ and Ba₂YIrO₆ kept their moments even with the coupling, though both are really non-magnetic (Warzanowski et al., doi:10.1103/PhysRevB.108.125120, 2023; and Hammerath et al., arXiv:1707.06027, 2017)."]}, "run_times": {"this_property": ["The learned potential PET-OMat, first guess at the structure, which DFT may not use (60 atoms): 13 s on 4 vCPUs (AMD EPYC).", "The learned potential PET-OMat, screening and relaxations of candidate slabs, 5 runs: from 11 s (at most 96 atoms) to 11 min (at most 164 atoms, 7 faces) on 16 vCPUs, summing to 17 min.", "r²SCAN relaxation in a fixed cell, 2 runs (120 atoms, 21 k-points, spin-polarised, cell with vacuum): 12 min (7 steps) and 48 min (14 steps) on 32 vCPUs.", "r²SCAN relaxation in a fixed cell, 5 runs (spin-polarised, cell with vacuum): from 3.0 min (60 atoms, 28 k-points, 6 steps) to 17 min (120 atoms, 21 k-points, 9 steps) on 16 vCPUs, summing to 47 min.", "r²SCAN single point, 2 runs (120 atoms, 40 k-points, spin-polarised, cell with vacuum): 18 to 20 min each on 32 vCPUs (Intel Xeon).", "r²SCAN single point, 8 runs (spin-polarised): from 3.4 min (60 atoms, 300 k-points) to 16 min (120 atoms, 40 k-points, cell with vacuum) on 16 vCPUs, summing to 60 min.", "Together these used 85 vCPU-hours.", "These runs were for 7 cuts of its faces together."]}}